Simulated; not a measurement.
{"formula": "Ca3Ga3TaSi2O14", "space_group": "P321", "property": "relaxed structure and ground state", "method": {"name": "SCAN", "program": "VASP 6.6.1", "in_general": "The crystal is relaxed with density functional theory in VASP, a plane-wave PAW code, using SCAN, a meta-GGA functional, with spin. DFT starts from a learned potential's guess (PET-MAD or PET-OMat) where that lies near the starting structure, and from the starting structure too where the guess goes far. A few collinear magnetic orders are tried wherever a moment survives, and the relaxation keeps the starting symmetry unless such an order lowers it. All this is at 0 K, for perfectly ordered crystals, without zero-point energy, spin–orbit coupling, a Hubbard U or long-range dispersion forces. VASP gives the energies, forces and stresses, and our own optimiser moves the atoms and the cell, with the stress corrected for the finite cutoff."}, "structure": {"cell": {"a": 8.087, "c": 4.968}, "sites": [["Ca", "3e", 0.4235, 0, 0], ["Ga", "3f", 0.7451, 0, 0.5], ["Ta", "1a", 0, 0, 0], ["Si", "2d", "1/3", "2/3", 0.5515], ["O", "2d", "1/3", "2/3", 0.2307], ["O", "6g", 0.0836, 0.2249, 0.236], ["O", "6g", 0.1554, 0.6789, 0.6913]], "relaxed_in": "SCAN", "starting_structure": "a measured one from the Crystallography Open Database", "before_relaxation": {"space_group": "P321", "cell": {"a": 8.108, "c": 4.985}, "sites": [["Ca", "3e", 0.4241, 0, 0], ["Ga", "3f", 0.7457, 0, 0.5], ["Ta", "1a", 0, 0, 0], ["Si", "2d", "1/3", "2/3", 0.5502], ["O", "2d", "1/3", "2/3", 0.2305], ["O", "6g", 0.0849, 0.225, 0.2367], ["O", "6g", 0.1572, 0.6806, 0.6871]]}}, "values": {"volume_Å3_per_atom": 12.23, "density_g_per_cm3": 4.66, "formation_energy_eV_per_atom": -2.899, "band_gap_eV": 4.7, "least_direct_gap_eV": 4.79, "magnetic_order": "none"}, "measured": ["Measured at an unlisted temperature: a = 8.108 Å and c = 4.985 Å (Zeitschrift für Kristallographie - New Crystal Structures 218, 389, 2003; COD 8100499). The relaxed volume is 0.9% smaller. In the measured cell, the relaxed fractional coordinates put every atom within 0.03 Å of its measured place."], "notes_on_the_results": {"notes": ["Relaxed Ca₃Ga₃TaSi₂O₁₄: space group P321, 23 atoms in the primitive cell, 12.23 Å³ per atom, 4.66 g/cm³", "Neighbours: Ca has 8 O (4 at 2.34 to 2.37 and 4 at 2.67 to 2.86 Å). Ga has 4 O (2 at 1.83 and 2 at 1.86 Å) [GaO₄ tetrahedron, angles 102 to 127°]. Ta has 6 O at 1.98 Å [TaO₆ octahedron, angles 83 to 102°]. Si has 4 O (1 at 1.59 and 3 at 1.64 Å) [SiO₄ tetrahedron, angles 103 to 115°]. O1 has 1 Si at 1.59 Å and 3 Ca at 2.67 Å. O2 has 1 Ga at 1.83 Å, 1 Ta at 1.98 Å (Ga–O–Ta 116°) and 1 Ca at 2.34 Å. O3 has 1 Si at 1.64 Å, 1 Ga at 1.86 Å (Si–O–Ga 123°) and 2 Ca at 2.37 and 2.86 Å. The shortest Ga–Si distance is 3.07 Å, Ga–Ta 3.23 Å, Ca–Si 3.29 Å, Ca–Ta 3.42 Å, Ga–Ga 3.57 Å and Ca–Ga 3.60 Å.", "Formation energy: −2.899 eV per atom, from fcc Ca (space group Fm-3m), α-Ga (space group Cmce), bcc Ta (space group Im-3m), Si (space group Fd-3m) and O₂ molecules.", "Magnetism: no moments survive from a start with parallel spins.", "Band gap (SCAN): 4.70 eV, indirect, from a point near k = (0, 0, 0.33) to Γ. The least direct gap is 4.79 eV, at Γ. Here k is in the reciprocal axes of the conventional cell."]}, "run_times": {"this_calculation": ["The learned potential PET-MAD, first guess at the structure, which DFT may not use (23 atoms): 10 s on 4 vCPUs (AMD EPYC).", "VASP, SCAN single point (23 atoms, 36 k-points, spin-polarised, light settings): 21 min on 4 vCPUs (AMD EPYC).", "VASP, SCAN single point (23 atoms, 72 k-points): 4.1 min on 16 vCPUs (Intel Xeon).", "The learned potential PET-OMat, finite-difference Hessian to precondition DFT's relaxation (23 atoms): 13 s on 4 vCPUs (AMD EPYC).", "VASP, SCAN relaxation (23 atoms, 36 k-points, 5 steps): 20 min on 16 vCPUs (AMD EPYC).", "VASP, SCAN single point with band energies (23 atoms, 36 k-points, bands at 71 k-points): 9.8 min on 16 vCPUs (Intel Xeon).", "Together these used 10 vCPU-hours."]}}